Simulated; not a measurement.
{"title": "GeH₃* → GeH* + H₂(g), at the two atoms of one dimer (Si–GeH₃ and Si–H) on otherwise H-covered Si(001)-2×1", "sort": "elimination from an adsorbed fragment", "process": "epitaxy on Si from the vapour, or its doping, pretreatment or contamination", "equation": "GeH₃* → GeH* + H₂(g)", "surface": "H-covered Si(001)-2×1: rows of dimers, eight to a cell. Each dangling bond bears H, except at the reacting site. The site is the two atoms of one dimer (Si and Si), of which the first bears GeH₃ and the second H. In the equation, * marks a group on the surface.", "series": [{"series": "elimination from an adsorbed fragment, as the reaction changes (crystal: Si; face: (001)-2×1; cover of the other sites: H; site: the two atoms of one dimer)", "what_changes": "the reaction", "here": "GeH₃* → GeH* + H₂(g), at the two atoms of one dimer (Si–GeH₃ and Si–H)"}, {"series": "elimination from an adsorbed fragment, as the crystal changes (reaction: GeH₃* → GeH* + H₂(g); face: (001)-2×1; cover of the other sites: H; site: the two atoms of one dimer)", "what_changes": "the crystal", "here": "Si, at the two atoms of one dimer (Si–GeH₃ and Si–H)"}, {"series": "elimination from an adsorbed fragment, as the face changes (reaction: GeH₃* → GeH* + H₂(g); crystal: Si; cover of the other sites: H)", "what_changes": "the face", "here": "(001)-2×1, at the two atoms of one dimer (Si–GeH₃ and Si–H)"}, {"series": "elimination from an adsorbed fragment, as the site's atoms change (reaction: GeH₃* → GeH* + H₂(g); crystal: Si; face: (001)-2×1; cover of the other sites: H; site: the two atoms of one dimer)", "what_changes": "the site's atoms", "here": "at the two atoms of one dimer (Si–GeH₃ and Si–H)"}], "method": {"slab": "The slab has 7 atomic layers, and was built at the bulk's r²SCAN+rVV10 lattice constants. Its lowest two layers are held, as is the underside's ending of H. The top's reconstruction and cover were chosen, and weren't tested against others. For this record DFT relaxed all but the 64 held atoms of the slab's 163 (GeSi₁₁₂H₅₀), in a periodic cell of 15.37 by 15.37 Å at 90° (2.36 nm²) that is 25 Å high.", "dft": "Plane-wave PAW DFT in our DFT code, with a cutoff of 510 eV (around which the plane waves fade out), the single k-point (0.25, 0.25), Gaussian smearing of 0.02 eV and a dipole correction. Each gas is one molecule in a box, at the same cutoff. Structures were converged on r²SCAN+rVV10's own forces, to 0.03 eV/Å unless a doubt says otherwise, by our optimiser, in which a learned potential only chooses the next point. Each energy is then a single point with a search for lower electronic states, magnetic ones included. The values in HSE06-D3(BJ), rev-vdW-DF2, RPBE and ωB97M-V are such single points on r²SCAN+rVV10's structures, and not those methods' own minima or saddles. RPBE has no dispersion term, so can put a state that dispersion binds, as it does a large adsorbed molecule, far too high.", "search": "Paths were searched with the potential PET-MAD (PET-MAD-S 1.6, learned from r²SCAN without spin), with D3(BJ) added. From 3 choices of reacting atoms it relaxed 112 poses with the bonds half made, tried to climb from 16 of them to saddles, and drove the bonds from 10 other starts, and found 24 paths, repeats included. 6 of the lowest paths were then tried in DFT. The record gives one that runs downhill from the gas if there is one, and otherwise the lowest, preferring those without side reactions. Each saddle has a negative curvature in DFT, and was followed down on both sides. A lower path, or another reaction altogether, may exist.", "clusters": "A value “on a cluster” is the slab's in ωB97M-V, plus the named method's less ωB97M-V's on H18GeSi9, which is cut from each structure around the reacting atoms, with H on its 12 cut bonds. A gas is its own cluster. Those runs are our DFT code's, all-electron and scalar-relativistic, with the functionals in x2c-TZVPPall with added diffuse functions, and with no counterpoise correction. CCSD(T) is on restricted Hartree–Fock orbitals, with a frozen core and frozen natural orbitals, in x2c-TZVPPall, and MP2 adds the step to x2c-QZVPPall with diffuse functions, without extrapolating. Whatever the cluster leaves out, such as most of a molecule's binding by dispersion, stays the hybrid's. As a test of the cut, the change from r²SCAN+rVV10 to ωB97M-V in the barrier differs by 0.01 eV between cluster and slab, or 0% of that value.", "zero_point_terms": "They are harmonic, from the vibrations of 5 atoms at and around the reacting bonds, with all the others held. Each is for r²SCAN+rVV10's own states, and needn't suit a method whose value is between others. ", "warnings": "The optimiser's points go through the program's interface for dynamics, which can warn of a trajectory's energy whenever the search jumps to an unrelated structure. A real change of electronic state at a given structure shows against its single point, and is then listed as a doubt."}, "known_errors": ["This sort of step hasn't been checked against measurements. Where 17 of our saddles' energies from the gas were set against experiments, mostly for small molecules on silicon and metals, r²SCAN+rVV10 was off by 0.38 eV on average (70% of their mean size), and too low in 16. On the same structures the error was 0.30 eV (55%) in rev-vdW-DF2, 0.28 eV (51%) in RPBE.", "In 94 random steps of this kind, a second search with two to four times the tries found a path more than 0.1 eV lower, or one with no barrier, in 6, where barriers averaged 1.0 eV. Six slower ones hadn't ended, and neither search can find a mechanism that wasn't among its routes.", "On our structures, mostly of non-metals, VASP's single points repeated 133 of r²SCAN+rVV10's barriers to 0.008 eV on average (1% of their mean size), and 159 reaction energies to 0.012 eV (1%). A finer k-mesh moved such values by under 0.01 eV on average (under 1%), and by 0.17 eV at most.", "Energies are electronic ones, extrapolated to no smearing, with no zero-point, thermal or entropy terms and no spin–orbit coupling. They hold for this slab and coverage, and the slab's size wasn't varied for this case."], "doubts": ["Some of these results are doubtful; see the notes after them."], "reacting_bonds": {"site_and_mechanism": "the group's H leaves with one of its own H atoms", "bonds_to_form": ["H161–H162"], "bonds_to_break": ["Ge160–H161", "Ge160–H162"]}, "outcome": "One saddle was found on the path.", "values": [{"quantity": "barrier", "definition": "The energy of the saddle less that of the surface before the step. The path itself starts 1.40 eV above the latter, and no barrier between those two was calculated.", "eV": {"r²SCAN+rVV10": 1.71, "CCSD(T) on a cluster": 1.89, "HSE06-D3(BJ)": 1.76, "rev-vdW-DF2": 1.54, "RPBE": 1.63, "ωB97M-V": 1.85}, "agreement": "The slab's 4 methods with dispersion span 0.31 eV, or 18% of r²SCAN+rVV10's value.", "zero_point_term_to_add_eV": {"r²SCAN+rVV10": -0.11}}, {"quantity": "reverse barrier", "definition": "The energy of the saddle less that of the path's end.", "eV": {"r²SCAN+rVV10": 0.3, "CCSD(T) on a cluster": 0.48, "HSE06-D3(BJ)": 0.42, "rev-vdW-DF2": 0.37, "RPBE": 0.38, "ωB97M-V": 0.5}, "agreement": "The slab's 4 methods with dispersion span 0.20 eV, or 67% of r²SCAN+rVV10's value.", "zero_point_term_to_add_eV": {"r²SCAN+rVV10": -0.06}}, {"quantity": "reaction energy", "definition": "The energy of the products apart less that of the surface before the step. It's negative where the step releases energy. The surface after was relaxed from this path's end, and may not be in its lowest form.", "eV": {"r²SCAN+rVV10": 1.48, "CCSD(T) on a cluster": 1.48, "HSE06-D3(BJ)": 1.45, "rev-vdW-DF2": 1.21, "RPBE": 1.33, "ωB97M-V": 1.48}, "agreement": "The slab's 4 methods with dispersion agree on the sign, and span 0.27 eV, or 18% of r²SCAN+rVV10's value. RPBE, without dispersion, has the same sign as r²SCAN+rVV10.", "zero_point_term_to_add_eV": {"r²SCAN+rVV10": -0.16}}, {"quantity": "reaction energy to the lowest product found", "definition": "The same equation's energy, to the lowest product of a separate search over sites and conformers, which a learned potential proposed and DFT relaxed. No path to that product was calculated. This case's series take this value. Its route or site, before it relaxed: the group's H leaves with one of its own H atoms. In it Ge160 is bonded to H163, Si11 and Si27.", "eV": {"r²SCAN+rVV10": 1.41, "HSE06-D3(BJ)": 1.41, "rev-vdW-DF2": 1.16, "RPBE": 1.2, "ωB97M-V": 1.44}, "agreement": "The slab's 4 methods with dispersion agree on the sign, and span 0.28 eV, or 20% of r²SCAN+rVV10's value. RPBE, without dispersion, has the same sign as r²SCAN+rVV10."}, {"quantity": "reaction energy before anything leaves", "definition": "The energy of the path's end less that of the surface before the step.", "eV": {"r²SCAN+rVV10": 1.41, "CCSD(T) on a cluster": 1.42, "HSE06-D3(BJ)": 1.34, "rev-vdW-DF2": 1.17, "RPBE": 1.25, "ωB97M-V": 1.35}, "agreement": "The slab's 4 methods with dispersion agree on the sign, and span 0.24 eV, or 17% of r²SCAN+rVV10's value. RPBE, without dispersion, has the same sign as r²SCAN+rVV10.", "zero_point_term_to_add_eV": {"r²SCAN+rVV10": -0.06}}, {"quantity": "desorption energy of what leaves", "definition": "The energy of the products apart less that of the path's end. It includes the surface's relaxation afterwards, and no barrier to it was searched for.", "eV": {"r²SCAN+rVV10": 0.07, "CCSD(T) on a cluster": 0.06, "HSE06-D3(BJ)": 0.11, "rev-vdW-DF2": 0.04, "RPBE": 0.08, "ωB97M-V": 0.14}, "agreement": "The slab's 4 methods with dispersion agree on the sign, and span 0.10 eV. RPBE, without dispersion, has the same sign as r²SCAN+rVV10.", "zero_point_term_to_add_eV": {"r²SCAN+rVV10": -0.11}}], "rate_constants": {"about": "log₁₀ of rates in s⁻¹ over one saddle at one site, by harmonic transition-state theory. Each takes its method's energies, and r²SCAN+rVV10's quantum vibrations of the atoms that the zero-point terms cover, with those under 50 cm⁻¹ raised to that. The spread is that of the methods with dispersion. It isn't the whole error, since tunnelling, other paths, anharmonic motion and the other atoms' entropy are left out. None is given where a barrier is too low for the theory, or from a molecule that the method binds by under 3kT. They haven't been checked against measurements, and aren't rates of growth or etching.", "tables": [{"of": "From the surface before the step over the saddle.", "rates": [{"celsius": 400, "log10_per_second": {"r²SCAN+rVV10": 0.9, "CCSD(T) on a cluster": -0.5, "HSE06-D3(BJ)": 0.5, "rev-vdW-DF2": 2.2, "RPBE": 1.5, "ωB97M-V": -0.2}, "spread_in_decades": 2.7}, {"celsius": 600, "log10_per_second": {"r²SCAN+rVV10": 3.7, "CCSD(T) on a cluster": 2.6, "HSE06-D3(BJ)": 3.4, "rev-vdW-DF2": 4.7, "RPBE": 4.1, "ωB97M-V": 2.9}, "spread_in_decades": 2.1}, {"celsius": 800, "log10_per_second": {"r²SCAN+rVV10": 5.4, "CCSD(T) on a cluster": 4.6, "HSE06-D3(BJ)": 5.2, "rev-vdW-DF2": 6.3, "RPBE": 5.8, "ωB97M-V": 4.8}, "spread_in_decades": 1.7}, {"celsius": 1000, "log10_per_second": {"r²SCAN+rVV10": 6.7, "CCSD(T) on a cluster": 6.0, "HSE06-D3(BJ)": 6.5, "rev-vdW-DF2": 7.4, "RPBE": 7.0, "ωB97M-V": 6.1}, "spread_in_decades": 1.4}]}]}, "states": {"about": "All of these are r²SCAN+rVV10's, unless a key names another method. An atom's number is its place in the cell, and a bonded neighbour is any atom within about 1.3 times the sum of the covalent radii, which at a saddle can be a mere contact. Energies count from the surface before the step, with any arriving gas far away. An imaginary wavenumber is from DFT's curvature along a direction that the optimiser's model gave, so its size is a lower limit. Stiff vibrations are the harmonic ones above 1300 cm⁻¹, of the atoms around the reacting bonds alone. Bader's charges are left out where their basins were doubtful, and on a slab with covalent bonds between like atoms, where their signs can mislead. Löwdin's are on another scale, and are too positive by the electrons that their orbitals miss, as their mean shows. A slab's gap and edges are those of the whole thin slab at its k-points, surface states and underside included, so they aren't the material's own. Those points omit Γ, so they can overstate even the slab's gap, and serve only to compare states. Where a molecule has no bound empty level, its LUMO is a state of its box. The dipole is the whole cell's, and is positive where its positive end is on top.", "in_order": [{"state": "the surface before the step", "is": "a minimum", "energy_eV": 0.0, "lengths_Å": {"H161–H162": 2.48, "Ge160–H161": 1.53, "Ge160–H162": 1.53}, "stiff_vibrations_per_cm": [2119, 2133, 2134], "bonded_neighbours_Å": {"Ge160": "H163 1.53, H162 1.53, H161 1.53, Si11 2.37", "H161": "Ge160 1.53", "H162": "Ge160 1.53"}, "loewdin_charges_e": {"Ge160": 0.25, "H161": -0.04, "H162": -0.03, "mean of all atoms": 0.04}, "gap_eV": {"r²SCAN+rVV10": 1.97, "HSE06-D3(BJ)": 2.43}, "band_edges_from_the_vacuum_eV": {"r²SCAN+rVV10": {"highest_filled": -5.38, "lowest_empty": -3.4}, "HSE06-D3(BJ)": {"highest_filled": -5.63, "lowest_empty": -3.2}}, "dipole_e_Å": 0.2}, {"state": "the path's start", "is": "a minimum", "energy_eV": 1.4, "lengths_Å": {"H161–H162": 2.15, "Ge160–H161": 1.57, "Ge160–H162": 1.82}, "other_bonds_since_the_reactants": "Si11–H162 formed"}, {"state": "the saddle", "is": "a saddle", "energy_eV": 1.71, "lengths_Å": {"H161–H162": 1.16, "Ge160–H161": 1.66, "Ge160–H162": 1.75}, "angles_deg": {"Ge160–H161–H162": 74, "Ge160–H162–H161": 66}, "imaginary_wavenumber_per_cm": 995, "stiff_vibrations_per_cm": [1527, 1729, 1895], "bonded_neighbours_Å": {"Ge160": "H163 1.58, H161 1.66, H162 1.75, Si11 2.53", "H161": "Ge160 1.66", "H162": "Ge160 1.75, Si11 1.88"}, "loewdin_charges_e": {"Ge160": 0.04, "H161": 0.02, "H162": 0.12, "mean of all atoms": 0.04}, "gap_eV": {"r²SCAN+rVV10": 1.97, "HSE06-D3(BJ)": 2.42}, "dipole_e_Å": 0.19, "other_bonds_since_the_reactants": "Si11–H162 formed"}, {"state": "the path's end", "is": "a minimum", "energy_eV": 1.41, "lengths_Å": {"H161–H162": 0.78, "Ge160–H161": 2.0, "Ge160–H162": 2.08}, "stiff_vibrations_per_cm": [1905, 3762], "bonded_neighbours_Å": {"Ge160": "H163 1.58, Si11 2.43", "H161": "H162 0.78", "H162": "H161 0.78"}, "loewdin_charges_e": {"Ge160": 0.08, "H161": 0.1, "H162": 0.12, "mean of all atoms": 0.04}, "gap_eV": {"r²SCAN+rVV10": 1.95, "HSE06-D3(BJ)": 2.4}, "dipole_e_Å": 0.32}, {"state": "the surface after the step", "is": "a minimum", "stiff_vibrations_per_cm": [1806], "bonded_neighbours_Å": {"Ge160": "H163 1.60, Si11 2.36, Si23 2.72"}, "loewdin_charges_e": {"Ge160": 0.02, "mean of all atoms": 0.04}, "gap_eV": {"r²SCAN+rVV10": 1.67, "HSE06-D3(BJ)": 2.14}, "band_edges_from_the_vacuum_eV": {"r²SCAN+rVV10": {"highest_filled": -5.37, "lowest_empty": -3.7}, "HSE06-D3(BJ)": {"highest_filled": -5.6, "lowest_empty": -3.46}}, "dipole_e_Å": 0.16, "other_bonds_since_the_reactants": "Si23–Ge160 formed"}, {"state": "the leaving gas", "is": "a molecule of H₂", "lengths_Å": {"H161–H162": 0.74}, "stiff_vibrations_per_cm": [4432], "bonded_neighbours_Å": {"H161": "H162 0.74", "H162": "H161 0.74"}, "loewdin_charges_e": {"H161": 0.04, "H162": 0.04, "mean of all atoms": 0.04}, "homo_lumo_gap_eV": {"r²SCAN+rVV10": 10.91, "HSE06-D3(BJ)": 11.49}}]}, "structures": {"about": "Positions in Å of the reacting groups and the atoms that hold them, with the vacuum along +z. The slab is periodic in its plane, so two bonded atoms may be printed a cell apart. The minima and saddles are r²SCAN+rVV10's.", "the path's start": "Si11 8.44 7.66 14.96; Ge160 8.19 6.75 17.37; H161 8.35 8.01 18.29; H162 7.63 8.09 16.28; H163 6.63 6.58 17.50", "the saddle": "Si11 8.40 7.66 15.00; Ge160 7.56 6.93 17.27; H161 7.22 8.52 17.57; H162 7.52 8.47 16.45; H163 6.13 6.75 16.63", "the path's end": "Si11 8.40 7.69 15.02; Ge160 7.44 6.99 17.14; H161 7.24 8.78 18.02; H162 7.19 9.05 17.29; H163 5.99 7.21 16.54"}, "notes_on_the_results": {"doubts": ["As relaxed, the path's start differs from the surface as it was built and described: it has gained 1 Si–H bond.", "The path's start lies 1.40 eV above the surface before the step. No path up to it was converged, so a higher saddle may lie there."]}, "run_times": ["relaxations with the learned potential PET-MAD and D3(BJ) (163 atoms): 32 s on 8 vCPUs (AMD EPYC).", "search for the step's paths with the learned potential PET-MAD and D3(BJ) (163 atoms): 1,833 s on 16 vCPUs (AMD EPYC).", "r²SCAN+rVV10 relaxation in our DFT code, with the learned potential PET-MAD choosing the steps, 5 runs (161 to 163 atoms): 48 to 145 s each on 16 vCPUs (AMD EPYC, Intel Xeon).", "r²SCAN+rVV10 single point in our DFT code, with a search for lower electronic states, 9 runs (161 to 163 atoms): 104 to 330 s each on 16 vCPUs (AMD EPYC, AMD EPYC 9755).", "r²SCAN+rVV10 search for saddles and their ends in our DFT code, with the learned potential PET-MAD choosing the steps (163 atoms): 2,536 s on 16 vCPUs (Intel Xeon).", "search for the lowest product with the learned potential PET-MAD and D3(BJ) (163 atoms): 282 s on 16 vCPUs (AMD EPYC).", "r²SCAN+rVV10 relaxation of a molecule in our DFT code, with the learned potential PET-MAD choosing the steps (2 atoms): 21 s on 8 vCPUs (AMD EPYC).", "r²SCAN+rVV10 single point of a molecule in our DFT code, with a search for lower electronic states (2 atoms): 24 s on 8 vCPUs (AMD EPYC).", "rev-vdW-DF2 single point in our DFT code, with a search for lower electronic states, 2 runs (161 to 163 atoms): 78 to 157 s each on 16 vCPUs (AMD EPYC, AMD EPYC 9755).", "RPBE single point in our DFT code, with a search for lower electronic states, 2 runs (161 to 163 atoms): 64 to 89 s each on 16 vCPUs (AMD EPYC, Intel Xeon 6975P-C).", "HSE06-D3(BJ) single point in our DFT code, with a search for lower electronic states (161 atoms): 35 s on one H100.", "ωB97M-V single point in our DFT code, with a search for lower electronic states (161 atoms): 72 s on one H100.", "rev-vdW-DF2 single point of a molecule in our DFT code, with a search for lower electronic states (2 atoms): 14 s on 8 vCPUs (AMD EPYC).", "RPBE single point of a molecule in our DFT code, with a search for lower electronic states (2 atoms): 9 s on 8 vCPUs (AMD EPYC).", "HSE06-D3(BJ) single point of a molecule in our DFT code, with a search for lower electronic states (2 atoms): 15 s on 8 vCPUs (AMD EPYC).", "ωB97M-V single point of a molecule in our DFT code, with a search for lower electronic states (2 atoms): 37 s on 8 vCPUs (AMD EPYC).", "HSE06-D3(BJ) single point in our DFT code, with a search for lower electronic states (163 atoms): 24 s on one H200.", "ωB97M-V single point in our DFT code, with a search for lower electronic states (163 atoms): 65 s on one H200.", "rev-vdW-DF2 single points on 3 structures in our DFT code, with a search for lower electronic states (163 atoms): 267 s on 16 vCPUs (AMD EPYC).", "RPBE single points on 3 structures in our DFT code, with a search for lower electronic states (163 atoms): 197 s on 16 vCPUs (AMD EPYC).", "HSE06-D3(BJ) single points on 3 structures in our DFT code, with a search for lower electronic states (163 atoms): 65 s on one H200.", "ωB97M-V single points on 3 structures in our DFT code, with a search for lower electronic states (163 atoms): 193 s on one H200.", "r²SCAN+rVV10 force constants by finite differences in our DFT code, 4 runs (161 to 163 atoms): 246 to 466 s each on 16 vCPUs (AMD EPYC).", "r²SCAN+rVV10 force constants by finite differences in our DFT code (2 atoms): 28 s on 8 vCPUs (AMD EPYC).", "single points of a molecule or a capped cluster in HSE06-D3(BJ), ωB97M-V, r²SCAN+rVV10, in a triple-zeta basis, in our DFT code, 5 runs (2 to 28 atoms): 7 to 56 s each on 8 vCPUs (AMD EPYC).", "CCSD(T) of a molecule or a capped cluster in a triple-zeta basis, with MP2 in a quadruple-zeta one, in our DFT code, 4 runs (26 to 28 atoms): 169 to 233 s each on 32 vCPUs (AMD EPYC).", "CCSD(T) of a molecule or a capped cluster in a triple-zeta basis, with MP2 in a quadruple-zeta one, in our DFT code (2 atoms): 6 s on 8 vCPUs (AMD EPYC)."]}